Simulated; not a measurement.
{"formula": "SrAg2S2", "space_group": "P-3m1", "property": "relaxed structure and formation energy", "method": {"name": "r²SCAN", "program": "dft", "known_error": "On compounds other than oxides and halides in our tests, it missed measured formation enthalpies by 0.06 eV per atom and volumes by 1.6% on average. Its competing phases and elements may have used any of our builds. Put on one zero, their energies agreed within 0.13 meV per atom in nine of ten, but about one magnetic run in fifty ended in another state."}, "notes": ["A learned potential took the relaxation's first steps, and DFT finished it. No distortion of lower symmetry was looked for, except any that an order of spins or orbitals brings, so the crystal may be unstable against one.", "The hull is built from a list of measured and predicted phases of these elements, in the same method. Most of those were relaxed by a learned potential and then loosely by DFT, which in a few left the potential's cell as it was.", "In our tests the cohesive energies of 22 transition metals missed by 0.4 eV per atom on average, and a compound carries its elements' errors in proportion.", "Our list of phases has no other structure of this formula, so none was compared.", "r²SCAN puts Cu's and Ag's filled d levels too high, so such a compound's gap is typically 0.6 to 1.1 eV too narrow, and can close."], "structure": {"cell": {"a": 4.282, "c": 7.02}, "sites": [["Ag", "2d", "1/3", "2/3", 0.379], ["Sr", "1a", 0, 0, 0], ["S", "2d", "1/3", "2/3", 0.7603]], "relaxed_in": "r²SCAN", "before_relaxation": {"source": "a calculated one from the Alexandria database", "space_group": "P-3m1", "cell": {"a": 4.312, "c": 7.026}, "sites": [["Ag", "2d", "1/3", "2/3", 0.3749], ["Sr", "1a", 0, 0, 0], ["S", "2d", "1/3", "2/3", 0.7603]]}}, "values": {"formation_energy_eV_per_atom": -1.059, "energy_above_hull_meV_per_atom": 2, "cohesive_energy_eV_per_atom": 3.75, "band_gap_eV": 1.26, "gap_is_direct": true, "least_direct_gap_eV": 1.26, "density_g_per_cm3": 5.47, "volume_Å3_per_atom": 22.3, "magnetic_order": "none", "dimensions_of_bonding": 3, "is_polar": false, "nearest_neighbours_Å": {"Ag–S": 2.66, "Sr–S": 2.99}, "neighbours": {"Ag": "4 S (3 at 2.66 and 1 at 2.68 Å) and 3 Ag at 3.00 Å [AgS₄ tetrahedron]", "Sr": "6 S at 2.99 Å [SrS₆ octahedron]", "S": "4 Ag (3 at 2.66 and 1 at 2.68 Å) and 3 Sr at 2.99 Å"}, "shortest_distances_of_other_pairs_Å": {"Ag–Sr": 3.63}, "lowest_mixture_of_other_formulas": [{"formula": "Ag2S", "space_group": "Cmcm", "share_of_atoms": 0.6, "formation_energy_eV_per_atom": -0.125, "structure_is_from": "the Materials Project"}, {"formula": "SrS", "space_group": "Fm-3m", "share_of_atoms": 0.4, "formation_energy_eV_per_atom": -2.464, "structure_is_from": "the Materials Project"}], "energy_above_that_mixture_meV_per_atom": 2}, "notes_on_the_results": {"notes": ["Through its 4 S, Ag shares edges with 3 Ag and 3 Sr, and corners with 6 Ag (Ag–S–Ag 107°) and 6 Sr. Through its 6 S, Sr shares edges with 6 Ag and 6 Sr, and corners with 12 Ag.", "The formation energy is relative to fcc Ag, fcc Sr (ferromagnetic in r²SCAN, unlike the real metal; the moments lower that metal by about 8 meV per Sr atom) and orthorhombic S₈.", "The relaxed crystal is itself among the listed phases, one built by analogy.", "No moments survive from a start with parallel spins.", "The band gap is direct, at Γ."]}, "run_times": {"relaxation_and_ground_state": ["The learned potential PET-MAD, first guess at the structure, which DFT may not use (5 atoms): 19 s on 4 vCPUs (AMD EPYC).", "r²SCAN single point, 2 runs (5 atoms): 8 s (450 k-points) and 9 s (108 k-points, spin-polarised) on 4 vCPUs (AMD EPYC).", "r²SCAN relaxation (5 atoms, 108 k-points, 5 steps): 11 s on 4 vCPUs (AMD EPYC).", "r²SCAN single point with band energies, 2 runs (5 atoms, 108 k-points): 7 s (bands at 3 k-points) and 10 s (bands at 69 k-points) on 4 vCPUs (AMD EPYC).", "Together these used 4.3 vCPU-minutes."]}}